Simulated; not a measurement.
{"formula": "LaAgZnAs2", "space_group": "P3m1", "property": "surface energy and band edges", "of": {"face": "(1 1 -2 0)", "termination": "LaAgZnAs2, with LaAgZnAs2 at 2.17 Å beneath it as cut"}, "method": {"name": "r²SCAN on a slab, with HSE06 for the band edges that are marked so", "program": "dft", "known_error": "In our tests on ten faces, ionisation energies were on average 0.4 eV off in HSE06 and 0.8 in r²SCAN, and up to 1.1 and 1.7 too low (MgO), and seven faces' affinities 0.3 and 0.4 eV off on average, and up to 0.9 and 1.2; the surface energy is untested."}, "notes": ["The slab is bare and stoichiometric. A learned potential (PET-OMat) chose its cut and starting positions, from which r²SCAN relaxed it, with its middle held. A reconstruction may have been missed."], "structure": {"cell": {"a": 4.334, "c": 7.013}, "sites": [["La", "1a", 0, 0, 0], ["Ag", "1b", "1/3", "2/3", 0.3516], ["Zn", "1c", "2/3", "1/3", 0.6082], ["As", "1b", "1/3", "2/3", 0.7359], ["As", "1c", "2/3", "1/3", 0.2401]], "relaxed_in": "r²SCAN", "starting_structure": "a calculated one from the Materials Project", "slab": {"atoms": 45, "thickness_A": 19.5, "surface_cell": {"a": 7.01, "b": 7.51, "gamma": 90.0}}}, "values": {"surface_energy_J_per_m2": 0.75, "ionisation_energy_eV": 3.89, "electron_affinity_eV": 3.33, "ionisation_energy_hse06_eV": 3.98, "electron_affinity_hse06_eV": 3.19, "gap_at_face_eV": 0.56, "tensile_surface_stress_averaged_over_directions_N_per_m": 0.6, "outer_atoms_move_out_from_slab_middle_A": {"Zn": -0.58, "As": {"least": -0.12, "greatest": 0.24}, "Ag": -0.09, "La": -0.13}}, "ground_state": {"method": "r²SCAN", "program": "dft", "energy_above_hull_meV_per_atom": 23, "magnetic_order": "none"}, "notes_on_the_results": {"notes": ["The cut breaks 7.6 La–As (3.02 to 3.11 Å), 3.8 Ag–As (2.62 Å) and 3.8 Zn–As (2.66 Å) bonds per nm², besides 3.8 Ag–Zn (3.08 Å) and 3.8 La–Ag (3.51 Å) contacts, for the two new faces together.", "The remaining notes are on the crystal's structure and ground state.", "At its size, the gap in r²SCAN is typically 20 to 40% too narrow, by our tests, and can be under half the real one."]}, "run_times": {"this_property": ["The learned potential PET-OMat, first guess at the structure, which DFT may not use (5 atoms): 8 s on 4 vCPUs (AMD EPYC).", "The learned potential PET-OMat, screening and relaxations of candidate slabs, 5 runs (at most 128 atoms): from 31 s (1 face) to 3.2 min (12 faces) on 16 vCPUs (AMD EPYC), summing to 6.6 min.", "r²SCAN single point, 11 runs: from 27 s (30 atoms, 21 k-points, cell with vacuum) to 7.4 min (45 atoms, 65 k-points, cell with vacuum) on 16 vCPUs (Intel Xeon), summing to 20 min.", "r²SCAN single point, 10 runs: from 11 s (5 atoms, 245 k-points) to 2.0 min (5 atoms, 1,820 k-points) on 4 vCPUs (Intel Xeon), summing to 6.7 min.", "r²SCAN relaxation in a fixed cell, 4 runs (cell with vacuum, 5 steps): from 49 s (30 atoms, 12 k-points) to 99 s (40 atoms, 18 k-points) on 16 vCPUs (Intel Xeon), summing to 4.3 min.", "r²SCAN single point with band energies, 2 runs (cell with vacuum): 2.1 min (45 atoms, 16 k-points, bands at 20 k-points) and 3.2 min (40 atoms, 21 k-points, bands at 21 k-points) on 16 vCPUs (Intel Xeon).", "r²SCAN single point with band energies, 2 runs (5 atoms, bands at 1 k-point): 10 s (144 k-points) and 10 s (196 k-points) on 4 vCPUs (Intel Xeon).", "HSE06 single point (5 atoms, 144 k-points): 13 s on 16 vCPUs (AMD EPYC).", "HSE06 single point, 2 runs (30 atoms, cell with vacuum): 98 s (9 k-points) and 4.3 min (8 k-points) on 16 vCPUs (Intel Xeon).", "Together these used 12 vCPU-hours.", "These runs were for 5 cuts of its faces together."]}}